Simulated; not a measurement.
{"formula": "SnP3O9", "space_group": "P312", "property": "electric field gradients and quadrupole couplings", "method": {"name": "r²SCAN", "program": "dft", "known_error": "In our tests on 74 crystals, 83 quadrupole couplings of various elements lay typically 10% from the measured ones, and within 25% four times in five, though small ones can be far off."}, "notes": ["The gradients are for atoms at rest. Vzz is the tensor's principal value of largest size. A coupling is the size of eQVzz/h, for the isotope's tabulated quadrupole moment Q (Stone, IAEA, INDC(NDS)-0833, 2021). A site's number counts its element's sites in the structure's order.", "Spin–orbit coupling is left out, which can move the gradients at and beside Sn. In our tests it moved some heavy elements' by next to nothing, and Bi's in Bi₂Se₃ by over half.", "The remaining notes are on the crystal's structure and ground state.", "The gap in r²SCAN is typically 20 to 30% too narrow, by our tests."], "caution": "Some of these results are doubtful; see the notes after them.", "structure": {"cell": {"a": 6.854, "c": 10.44}, "sites": [["Sn", "1a", 0, 0, 0], ["Sn", "1b", 0, 0, 0.5], ["P", "6l", 0.1238, 0.3957, 0.2786], ["O", "6l", 0.0542, 0.3056, 0.1485], ["O", "6l", 0.102, 0.4881, 0.6963], ["O", "6l", 0.2443, 0.0014, 0.39]], "relaxed_in": "r²SCAN", "starting_structure": "a calculated one from the Materials Project"}, "values": {"sites": {"Sn1": {"Vzz_1e21_V_per_m2": -5.17, "asymmetry": 0.0}, "Sn2": {"Vzz_1e21_V_per_m2": -2.87, "asymmetry": 0.0}, "P": {"Vzz_1e21_V_per_m2": -6.79, "asymmetry": 0.85}, "O1": {"Vzz_1e21_V_per_m2": 8.4, "asymmetry": 0.18, "Vzz_axis": "towards a neighbouring P", "isotope": "17O", "quadrupole_coupling_size_MHz": 5.2, "highest_NQR_line_MHz": 1.55}, "O2": {"Vzz_1e21_V_per_m2": 13.6, "asymmetry": 0.5, "Vzz_axis": "at right angles to c", "isotope": "17O", "quadrupole_coupling_size_MHz": 8.44, "highest_NQR_line_MHz": 2.42}, "O3": {"Vzz_1e21_V_per_m2": 11.8, "asymmetry": 0.37, "Vzz_axis": "at 14° to its shortest bond (to P)", "isotope": "17O", "quadrupole_coupling_size_MHz": 7.3, "highest_NQR_line_MHz": 2.13}}}, "ground_state": {"method": "r²SCAN", "program": "dft", "energy_above_hull_meV_per_atom": 34, "magnetic_order": "none"}, "notes_on_the_results": {"notes": ["By Löwdin's projections, O1's p orbital along the axis of Vzz holds 1.55 electrons, and the two across it 1.75 each on average; O2's p orbital along the axis of Vzz holds 1.48 electrons, and the two across it 1.81 each on average; O3's p orbital along the axis of Vzz holds 1.51 electrons, and the two across it 1.80 each on average. These counts move charge from anions to cations, so they compare only between sites with like neighbours, and to about 0.03 electron. In our tests such counts followed large changes of a gradient, but not always those of about 10%.", "Where the asymmetry is near 1, Vzz's sign and axis say little.", "The remaining notes are on the crystal's structure and ground state.", "Learned potentials relaxed some other structures of this formula and put them higher, and DFT didn't calculate them, so one may still be lower."]}, "run_times": {"this_property": ["r²SCAN single point with electric field gradients (26 atoms, 144 k-points): 9 s on 16 vCPUs (AMD EPYC).", "r²SCAN single point (26 atoms, 144 k-points): 13 s on 16 vCPUs (AMD EPYC).", "Together these used 5.9 vCPU-minutes."]}}